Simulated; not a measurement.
{"formula": "Yb2RhOsO6", "space_group": "C2/m", "property": "magnetic ground state among collinear orders", "method": {"name": "r²SCAN", "program": "dft", "known_error": "On compounds of Ce, Yb and the actinides in our tests, it told rightly whether a magnet has a net moment or is an antiferromagnet in 29 of 41, and gave moments to 30 of 43 that have no magnetic order. Its competing phases and elements may have used any of our builds. Put on one zero, their energies agreed within 0.13 meV per atom in nine of ten, but about one magnetic run in fifty ended in another state."}, "notes": ["The moments are spins alone, and a site's is that within a sphere whose radius is about 0.4 of its atom's shortest bond. That holds only a third to three quarters of a 4d or 5d ion's spin.", "A label such as O1 counts that element's sites, in the structure's order.", "The values with spin–orbit coupling rest on a further run, with no atom moved and the spins started along c. All the others leave it out.", "r²SCAN binds trivalent Yb too weakly, by about 0.6 eV for each Yb atom beyond its usual error, and divalent YbCl₂ by 0.4, in our tests against measurement. It also puts Yb's filled 4f levels too high, which narrows the gap of a compound of divalent Yb or closes it.", "The magnetic orders were compared without spin–orbit coupling, which is strong on Os, and can change which is lowest.", "r²SCAN can give a metal moments that are too large, or that the real one lacks, and can choose the wrong order."], "caution": "Some of these results are doubtful; see the notes after them.", "values": {"magnetic_order": "ferromagnetic", "kind_of_order_is_decided_in_this_method": true, "net_moment_μB_per_formula_unit": 3.0, "magnetisation_T": 0.3, "site_moments_μB": {"Yb": 0.56, "Os": 0.91, "O1": 0.07, "O2": 0.09}, "spin_polarisation_at_fermi_level_percent": -100, "whole_band_gap_of_the_insulating_spin_eV": 1.33, "with_spin_orbit": {"sizes_of_spin_moments_μB": {"Yb": 0.47, "Os": 0.84}, "net_spin_moment_μB_per_formula_unit": 2.69}, "without_it_on_the_same_k_points": {"sizes_of_spin_moments_μB": {"Yb": 0.56, "Os": 0.91}, "net_spin_moment_μB_per_formula_unit": 3.0}, "list_of_orders": [{"order": "parallel spins", "energy_meV_per_magnetic_atom": 0}, {"order": "spins opposed in none of the Os–Os pairs at 5.41 Å, none at 5.47 Å, all at 5.51 Å and none of the Yb–Yb pairs at 3.66 Å", "energy_meV_per_magnetic_atom": 4.4}, {"order": "spins opposed in none of the Os–Os pairs at 5.41 Å, all at 5.47 Å, none at 5.51 Å and all of the Yb–Yb pairs at 3.66 Å", "energy_meV_per_magnetic_atom": 9.1}, {"order": "spins opposed in all of the Os–Os pairs at 5.41 Å, half at 5.47 Å, all at 5.51 Å and half of the Yb–Yb pairs at 3.66 Å", "energy_meV_per_magnetic_atom": 14.6}, {"order": "Os opposed to Yb", "energy_meV_per_magnetic_atom": 25}]}, "structure": {"cell": {"a": 9.522, "b": 5.406, "c": 5.506, "beta": 124.41}, "sites": [["Yb", "4i", 0.2502, 0, 0.7245], ["Rh", "2a", 0, 0, 0], ["Os", "2d", 0, 0.5, 0.5], ["O", "4i", 0.2564, 0, 0.1348], ["O", "8j", 0.0732, 0.2489, 0.3308]], "relaxed_in": "r²SCAN", "starting_structure": "a calculated one from the Alexandria database"}, "ground_state": {"method": "r²SCAN", "program": "dft", "energy_above_hull_meV_per_atom": 146}, "notes_on_the_results": {"notes": ["By their coarse meshes of k-points, the list's energies can be several meV off.", "The polarisation is averaged over about 0.1 eV, and is negative since it favours the minority spin.", "This is the lowest state found from 15 collinear starts. The list's distances and energies, per Yb or Os atom, are from rougher runs with fewer k-points, on the structure relaxed from parallel spins. With the two compared states relaxed and with the full k-points, the best other state lies 4.3 meV per Yb or Os atom higher. The list leaves out further states, from +15.3 up.", "It is a half-metal, with its gap in the majority spin.", "With an open 4f shell on Yb, the crystal may really have a gap: in our tests r²SCAN left none in NaYbS₂, to which HSE06 gave 2.2 eV."]}}